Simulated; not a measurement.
{"formula": "LiUO2(PO4)", "space_group": "P-1", "property": "relaxed structure and formation energy", "method": {"name": "r²SCAN", "program": "dft", "known_error": "On compounds of Pa to Cm in our tests, with or without rVV10, it missed over 50 measured formation enthalpies by 0.07 to 0.08 eV per atom and 147 volumes by 2.2% on average."}, "notes": ["DFT took every step of the relaxation. No distortion of lower symmetry was looked for, except any that an order of spins or orbitals brings, so the crystal may be unstable against one.", "The values with spin–orbit coupling rest on a further run, with no atom moved. All the others leave it out. With Pa to Cm we haven't tested the coupling's effect on the formation energy against measurement, and it can differ much between functionals and between programs.", "The hull is built from a list of measured and predicted phases of these elements, in the same method. Most of those were relaxed by a learned potential and then loosely by DFT, which in a few left the potential's cell as it was.", "In our tests the cohesive energies of Th to Cm missed by up to 1 eV per atom.", "A label such as Li1 counts that element's sites, in the structure's order.", "The formation energy is relative to bcc Li, α-U, black P (measured enthalpies usually start from red P or else from white P, which lies higher) and O₂ molecules.", "The relaxed crystal is itself among the listed phases, one from the Materials Project.", "Uranium has no stable isotope, so this crystal is radioactive.", "Where empty 5f levels set the gap, that in r²SCAN can be far narrower than a hybrid functional's, and we haven't tested it against measurement.", "With spin–orbit coupling a gap in r²SCAN is usually too narrow, so it needn't be nearer the real one than the gap without."], "caution": "Some of these results are doubtful; see the notes after them.", "structure": {"cell": {"a": 5.019, "b": 9.908, "c": 10.949, "alpha": 64.56, "beta": 76.73, "gamma": 76.47}, "sites": [["Li", "2i", 0.0506, 0.3846, 0.2624], ["Li", "2i", 0.0593, 0.9089, 0.1991], ["U", "2i", 0.0052, 0.7228, 0.0163], ["U", "2i", 0.4898, 0.7931, 0.4809], ["P", "2i", 0.4241, 0.1084, 0.2358], ["P", "2i", 0.4402, 0.5864, 0.2786], ["O", "2i", 0.1566, 0.7674, 0.5836], ["O", "2i", 0.1741, 0.1861, 0.6186], ["O", "2i", 0.1996, 0.1077, 0.9721], ["O", "2i", 0.2172, 0.2458, 0.162], ["O", "2i", 0.2226, 0.556, 0.01], ["O", "2i", 0.2596, 0.4339, 0.7954], ["O", "2i", 0.2519, 0.7082, 0.176], ["O", "2i", 0.2849, 0.8813, 0.8486], ["O", "2i", 0.3301, 0.9591, 0.2658], ["O", "2i", 0.332, 0.4333, 0.3411], ["O", "2i", 0.4339, 0.0979, 0.3795], ["O", "2i", 0.4366, 0.64, 0.3906]], "relaxed_in": "r²SCAN", "before_relaxation": {"source": "a calculated one from the Materials Project", "space_group": "P-1", "cell": {"a": 5.123, "b": 10.074, "c": 10.972, "alpha": 64.33, "beta": 77.07, "gamma": 77.29}, "sites": [["Li", "2i", 0.053, 0.3833, 0.2638], ["Li", "2i", 0.0652, 0.9072, 0.1953], ["U", "2i", 0.0103, 0.7211, 0.0164], ["U", "2i", 0.4908, 0.7933, 0.4793], ["P", "2i", 0.423, 0.1106, 0.2351], ["P", "2i", 0.4463, 0.5855, 0.2786], ["O", "2i", 0.1582, 0.7665, 0.5818], ["O", "2i", 0.1746, 0.1834, 0.6213], ["O", "2i", 0.1852, 0.1095, 0.9703], ["O", "2i", 0.2146, 0.2438, 0.1614], ["O", "2i", 0.2207, 0.5544, 0.0096], ["O", "2i", 0.2578, 0.432, 0.7955], ["O", "2i", 0.2581, 0.7033, 0.1754], ["O", "2i", 0.2922, 0.8743, 0.8515], ["O", "2i", 0.3344, 0.9604, 0.2659], ["O", "2i", 0.3403, 0.4321, 0.3436], ["O", "2i", 0.4341, 0.1016, 0.3789], ["O", "2i", 0.4405, 0.6418, 0.3894]]}}, "values": {"formation_energy_eV_per_atom": -2.854, "energy_above_hull_meV_per_atom": 5, "cohesive_energy_eV_per_atom": 5.91, "band_gap_eV": 2.5, "gap_is_direct": true, "least_direct_gap_eV": 2.5, "density_g_per_cm3": 5.22, "volume_Å3_per_atom": 13.14, "magnetic_order": "none", "formation_energy_with_spin_orbit_eV_per_atom": -2.866, "band_gap_with_spin_orbit_eV": 2.26, "least_direct_gap_with_spin_orbit_eV": 2.26, "dimensions_of_bonding": 3, "is_polar": false, "nearest_neighbours_Å": {"P–O": 1.53, "U–O": 1.77, "Li–O": 1.93}, "neighbours": {"Li1": "5 O (4 at 1.98 to 2.06 and 1 at 2.61 Å) [1 more O at 2.98 Å]", "Li2": "6 O at 1.93 to 2.59 Å", "U1": "6 O (2 at 1.77 to 1.79 and 4 at 2.28 to 2.34 Å, the nearest two 177° apart) [UO₆ octahedron, uneven bonds, angles 84 to 101°]", "U2": "7 O (2 at 1.79, 4 at 2.22 to 2.41 and 1 at 2.70 Å, the nearest two 178° apart)", "P1 and P2": "4 O at 1.53 to 1.55 Å", "O1 and O2": "1 U at 1.79 Å and 1 Li at 1.98 to 2.02 Å", "O3": "1 U at 1.79 Å and 2 Li at 2.49 and 2.59 Å", "O4, O6, O7, O9 and O10": "1 P at 1.53 to 1.55 Å, 1 Li at 1.93 to 2.09 Å and 1 U at 2.30 to 2.41 Å", "O5": "1 U at 1.77 Å and 1 Li at 2.61 Å", "O8": "1 P at 1.54 Å, 1 U at 2.28 Å and 1 Li at 2.32 Å", "O11": "1 P at 1.54 Å and 2 U at 2.35 and 2.70 Å", "O12": "1 P at 1.53 Å and 1 U at 2.22 Å"}, "shortest_distances_of_other_pairs_Å": {"Li–U": 3.27}, "lowest_mixture_of_other_formulas": [{"formula": "Li(UO2)4(PO4)3", "space_group": "P2_1/c", "share_of_atoms": 0.778, "formation_energy_eV_per_atom": -2.929}, {"formula": "Li3PO4", "space_group": "Pmn2_1", "share_of_atoms": 0.222, "formation_energy_eV_per_atom": -2.588, "structure_is_from": "the Materials Project"}], "energy_above_that_mixture_meV_per_atom": -1, "lower_form_from_a_second_start": {"space_group": "P-1", "cell": {"a": 5.578, "b": 5.755, "c": 9.126, "alpha": 82.2, "beta": 79.49, "gamma": 78.62}, "sites": [["Li", "2i", 0.0875, 0.9532, 0.2328], ["U", "1c", 0, 0.5, 0], ["U", "1f", 0.5, 0, 0.5], ["P", "2i", 0.4002, 0.5598, 0.2643], ["O", "2i", 0.115, 0.1968, 0.07], ["O", "2i", 0.2039, 0.6324, 0.1584], ["O", "2i", 0.2098, 0.0077, 0.6259], ["O", "2i", 0.3395, 0.4948, 0.8246], ["O", "2i", 0.3428, 0.3451, 0.3744], ["O", "2i", 0.3672, 0.7839, 0.3471]]}}, "notes_on_the_results": {"notes": ["Through its 5 O, Li1 shares an edge with 1 U, and corners with 3 U and 3 P. Through its 6 O, Li2 shares edges with 1 Li and 2 U, and corners with 2 U and 3 P. Through its 6 O, U1 shares edges with 3 Li, and corners with 1 Li and 4 P. Through its 7 O, U2 shares edges with 1 U and 1 P, and corners with 4 Li and 3 P. Through its 4 O, P1 shares an edge with 1 U, and corners with 3 Li and 3 U. Through its 4 O, P2 shares corners with 3 Li and 4 U.", "Started from a learned potential's guess instead, DFT relaxes the crystal into another form, with space group P-1 and 15.60 Å³ per atom, which is 5 meV per atom lower.", "Neighbours in that form: Li has 4 O at 1.90 to 2.05 Å [LiO₄, with angles of 73 to 126°]. U1 and U2 have 6 O (2 at 1.80 to 1.81 and 4 at 2.24 to 2.29 Å, the nearest two 180° apart) [UO₆ octahedron, uneven bonds]. P has 4 O (1 at 1.52, 1 at 1.53 and 2 at 1.55 Å). O1 and O3 have 1 U at 1.80 to 1.81 Å and 1 Li at 1.90 to 1.91 Å. O2 and O6 have 1 P at 1.55 Å, 1 Li at 2.00 to 2.05 Å and 1 U at 2.28 to 2.29 Å. O4 and O5 have 1 P at 1.52 to 1.53 Å and 1 U at 2.24 to 2.26 Å. The shortest Li–U distance is 3.55 Å.", "The other values and the later notes are of the crystal, and not of that form.", "The crystal lies 5 meV per atom above another structure of this formula, one built by analogy with a form of LiUAsO₆, in space group P-1 too but 13% larger in volume. That structure has a formation energy of −2.860 eV per atom and 14.9 Å³ per atom, and is listed with 18 atoms in its primitive cell. On its own mesh of k-points, that structure's gap is 2.4 eV in r²SCAN.", "No moments survive from a start with parallel spins.", "The band gap is direct, at the zone-boundary point k = (0.5, 0, 0.5). Here k is in the reciprocal axes of the conventional cell."]}, "run_times": {"relaxation_and_ground_state": ["The learned potential PET-OMat, first guess at the structure, which DFT may not use (36 atoms): 24 s on 4 vCPUs (Intel Xeon).", "r²SCAN single point, 3 runs (36 atoms): from 38 s (84 k-points) to 41 s (24 k-points, spin-polarised) on 16 vCPUs (AMD EPYC), summing to 2.0 min.", "r²SCAN single point (36 atoms, 16 k-points): 33 s on 4 vCPUs (AMD EPYC).", "r²SCAN relaxation, 5 runs (36 atoms): from 55 s (24 k-points, 5 steps) to 2.4 min (16 k-points, 14 steps) on 16 vCPUs (AMD EPYC), summing to 8.7 min.", "r²SCAN single point with band energies, 3 runs (36 atoms, 24 k-points): from 21 s (bands at 30 k-points) to 32 s (bands at 46 k-points) on 16 vCPUs (AMD EPYC), summing to 83 s.", "r²SCAN+SOC single point with band energies, 2 runs (36 atoms, 16 k-points): 2.2 min (bands at 13 k-points) and 32 min (with a search for the band edges over many further k-points) on 16 vCPUs (AMD EPYC).", "Together these used 12 vCPU-hours."]}}